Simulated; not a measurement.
{"formula": "HfTiN2", "space_group": "I4_1/amd", "property": "vacancy", "of": {"defect": "N vacancy", "charge": 0}, "method": {"name": "r²SCAN supercell, relaxed in a fixed cell", "program": "dft", "known_error": "In 25 pure metals the vacancy's energy was 0.3 eV from the measured one on average and up to 1.1 eV off; no alloy or metallic compound was checked, and of magnetic compounds only two oxides, whose O vacancies were 0.3 and 0.9 eV too high."}, "notes": ["It is in a supercell of 80 atoms that repeats every 9.8 Å.", "In the compound the chemical potential of N is at most its element's, and wherever it is lower, the vacancy costs less by as much.", "The values leave out spin–orbit coupling."], "caution": "Some of these results are doubtful; see the notes after them.", "structure": {"origin_choice": 2, "cell": {"a": 4.407, "c": 8.779}, "sites": [["Hf", "4a", 0, 0.75, 0.125], ["Ti", "4b", 0, 0.25, 0.375], ["N", "8e", 0, 0.25, 0.1267]], "relaxed_in": "r²SCAN", "starting_structure": "a calculated one from the Alexandria database"}, "values": {"formation_energy_with_its_atom_put_in_its_element_eV": 3.33, "the_same_with_no_atom_moved_eV": 3.49, "element_as": "N₂ molecules", "change_of_net_moment_muB": 0.0}, "ground_state": {"method": "r²SCAN", "program": "dft", "energy_above_hull_meV_per_atom": 39, "magnetic_order": "none"}, "notes_on_the_results": {"notes": ["The energy with no atom moved is rough, since it adds the gain by relaxing as found on the relaxation's coarser k-points.", "Relaxing moves the nearest atoms: 3 Ti by 0.07 Å outwards; 3 Hf by under 0.01 Å.", "The final run's finer k-points lowered the vacancy's energy by 0.10 eV, which is included. A learned potential (PET-OMat) gave DFT its first guess, and found no other low minimum by pushing the atoms around this vacancy."]}, "run_times": {"this_property": ["The learned potential PET-OMat, relaxations of a supercell with a vacancy (79 atoms, 1 defect position): 25 s on 16 vCPUs (Intel Xeon).", "r²SCAN relaxation in a fixed cell, 2 runs (3×3×3 k-mesh, 5 steps): 1.7 min (79 atoms) and 2.2 min (80 atoms) on 16 vCPUs (AMD EPYC).", "r²SCAN single point, 5 runs: from 32 s (8 atoms, 1,800 k-points) to 5.7 min (79 atoms, 180 k-points) on 16 vCPUs (AMD EPYC), summing to 14 min.", "r²SCAN single point (8 atoms, 270 k-points): 14 s on 4 vCPUs (AMD EPYC).", "Together these used 4.8 vCPU-hours.", "Its runs, timed or not, include those on the perfect crystal, but not any shared ones behind its element's energy."]}}